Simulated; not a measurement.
{"formula": "MgZn3Se4", "space_group": "I-42m", "property": "vacancy", "of": {"defect": "Se vacancy", "charge": 0}, "method": {"name": "r²SCAN supercell, relaxed in a fixed cell", "program": "dft", "known_error": "In 25 pure metals the vacancy's energy was 0.3 eV from the measured one on average and up to 1.1 eV off, and five vacancies other than O's in compounds with a gap were 0.2 to 1.1 eV too low; no alloy or metallic compound was checked, and of magnetic compounds only two oxides, whose O vacancies were 0.3 and 0.9 eV too high."}, "notes": ["It is in a supercell of 64 atoms that repeats every 11.5 Å.", "In the compound the chemical potential of Se is at most its element's, and wherever it is lower, the vacancy costs less by as much.", "Only the neutral defect was calculated, though in a crystal with a gap a charged one may cost less.", "The remaining notes are on the crystal's structure and ground state.", "The gap in r²SCAN is typically 20 to 30% too narrow, by our tests."], "values": {"formation_energy_with_its_atom_put_in_its_element_eV": 3.94, "the_same_with_no_atom_moved_eV": 4.63, "element_as": "trigonal Se (space group P3_121)", "change_of_net_moment_muB": 0.0}, "structure": {"cell": {"a": 5.739, "c": 11.464}, "sites": [["Mg", "2a", 0, 0, 0], ["Zn", "2b", 0, 0, 0.5], ["Zn", "4d", 0, 0.5, 0.25], ["Se", "8i", 0.2422, 0.2422, 0.3718]], "relaxed_in": "r²SCAN", "starting_structure": "a calculated one from the Alexandria database"}, "ground_state": {"method": "r²SCAN", "program": "dft", "energy_above_hull_meV_per_atom": 11, "magnetic_order": "none"}, "notes_on_the_results": {"notes": ["Relaxing moves the nearest atoms: 3 Zn by between 0.64 Å inwards and 0.57 Å outwards; 1 Mg by 0.32 Å inwards. The distances that shorten by 0.4 Å or more, to under 3.6 Å, are 1 Zn–Zn from 4.06 to 2.73 Å and 2 Mg–Zn from 4.06 to 3.27 Å.", "The crystal's gap in r²SCAN is 2.18 eV, and the vacancy leaves no level deep in it, and no free electrons or holes. Its filled levels lie in the valence band or near it, so any electrons that it frees lie that low, which doesn't rule out a deep donor.", "A learned potential (PET-OMat) gave DFT its first guess. It also pushed the atoms around this vacancy to look for other minima, and the lowest that it reached in that way led DFT to the form that counts. Such a search can miss a still lower one. Also relaxed: the same site from its first guess, 0.17 eV higher (its largest move is Zn's 0.82 Å, its shortest new contact is Mg–Zn at 2.94 Å and its highest filled level lies about 0.4 eV above the valence band)."]}, "run_times": {"this_property": ["The learned potential PET-OMat, relaxations of a supercell with a vacancy (63 atoms, 1 defect position): 57 s on 16 vCPUs (AMD EPYC).", "r²SCAN relaxation in a fixed cell, 3 runs (9 k-points): from 64 s (63 atoms, 5 steps) to 3.2 min (63 atoms, 9 steps) on 16 vCPUs, summing to 5.5 min.", "r²SCAN relaxation in a fixed cell (63 atoms, 9 k-points, 13 steps): 4.9 min on 4 vCPUs (Intel Xeon 6975P-C).", "r²SCAN single point, 4 runs (63 atoms): from 37 s (9 k-points) to 1.7 min (9 k-points, spin-polarised) on 16 vCPUs (AMD EPYC), summing to 4.8 min.", "r²SCAN single point, 3 runs (63 atoms, 9 k-points, spin-polarised): 5 s each on one H100 GPU, summing to 14 s.", "r²SCAN single point, 3 runs: from 4 s (8 atoms, 128 k-points) to 2.9 min (63 atoms, 9 k-points, spin-polarised) on 4 vCPUs (AMD EPYC 9R45), summing to 3.0 min.", "Together these used 3.5 vCPU-hours and 14 s of an H100.", "Its runs, timed or not, include those on the perfect crystal, but not any shared ones behind its element's energy."]}}